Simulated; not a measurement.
{"formula": "CaLaAsTe", "space_group": "R3m", "property": "spin–orbit splittings at the band edges", "method": {"name": "r²SCAN with spin–orbit coupling", "program": "dft", "known_error": "In our tests on 11 semiconductors with no atom heavier than tellurium, r²SCAN's split-off energies were typically 5% under the measured ones (in Carrier and Wei, arXiv:cond-mat/0403409), while its gaps are usually too narrow, and its spin splittings have had only one test against measurement (Sakano et al., arXiv:1205.3005)."}, "notes": ["The bands, and so the gap, were made self-consistent with spin–orbit coupling, with no atom moved.", "Coordinates of k are in the reciprocal axes of the conventional cell.", "The remaining notes are on the crystal's structure and ground state.", "Without spin–orbit coupling, a narrow gap in r²SCAN+rVV10 of a compound of Sb, Te, Hg or Tl can be too wide as well as too narrow.", "With spin–orbit coupling a gap in r²SCAN+rVV10 is usually too narrow, so it needn't be nearer the real one than the gap without."], "values": {"r²SCAN_gap_without_the_coupling_eV": 1.08, "r²SCAN_gap_with_the_coupling_eV": 0.9, "valence_top_at": "Γ", "conduction_bottom_at": "zone-boundary point k = (0, 0.5, 1)", "valence_split_off_energy_eV": 0.5, "valence_spin_splitting_meV": 0, "valence_spin_splitting_coefficient_α_eV_Å": "under 0.05", "conduction_spin_splitting_meV": 0, "conduction_spin_splitting_coefficient_α_eV_Å": 0.17}, "structure": {"cell": {"a": 4.428, "c": 21.755}, "sites": [["Ca", "3a", 0, 0, 0], ["La", "3a", 0, 0, 0.4823], ["As", "3a", 0, 0, 0.7434], ["Te", "3a", 0, 0, 0.2449]], "relaxed_in": "r²SCAN+rVV10", "starting_structure": "a calculated one from the Alexandria database"}, "ground_state": {"method": "r²SCAN+rVV10", "program": "dft", "energy_above_hull_meV_per_atom": 53, "magnetic_order": "none"}, "notes_on_the_results": {"notes": ["Without the coupling, the valence edge at Γ has three levels within 51 meV. With it, the second pair of levels there lies 43 meV lower than the first, and the third 522 meV lower. That fits one threefold level which the crystal field has split, with a split-off energy of 499 meV, though the levels' orbitals weren't examined.", "Without the coupling, the conduction edge isn't a threefold level that lies clear of the other bands, so it gets no split-off energy.", "Spins at the valence edge: the band's two branches lie within 1 meV of each other. Near Γ they have no splitting that is linear in k, or one with a coefficient under 0.05 eV Å.", "Spins at the conduction edge: the band's two branches lie within 1 meV of each other. Near the zone-boundary point k = (0, 0.5, 1) they part by 2αk, with a linear coefficient α of 0.17 eV Å along [1 0 0] and next to nothing across it. The spins keep mostly to one axis, roughly along [1 3 −1]. Their component along it makes up 98% of their squared length, with each direction of k weighted by its splitting squared. The points that are equivalent to it, or nearly, have other axes, and over them all the share is 45%. Rashba's pattern makes up 56% of the spins' squared length, with the same weights."]}, "run_times": {"this_property": ["r²SCAN single point, 2 runs (4 atoms): 6 s (108 k-points) and 10 s (338 k-points) on 4 vCPUs (AMD EPYC).", "r²SCAN single point with band energies, 2 runs (4 atoms, 108 k-points): 8 s (bands at 8 k-points) and 10 s (bands at 69 k-points) on 4 vCPUs (AMD EPYC).", "r²SCAN+SOC single point with band energies (4 atoms, 108 k-points, with a search for the band edges over many further k-points): 14 s on 16 vCPUs (AMD EPYC).", "Together these used 6.0 vCPU-minutes."]}}